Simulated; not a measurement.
{"formula": "TmTiGe", "space_group": "P4/nmm", "property": "magnetic ground state among collinear orders", "method": {"name": "r²SCAN", "program": "our DFT code", "known_error": "On metals with no moment on V to Ni or in an f shell in our tests, it told rightly whether a magnet has a net moment or is an antiferromagnet in 4 of 7, gave moments to 7 of 18 that have no magnetic order, and made weak magnets' moments several times too large. Its competing phases and elements may have used one too. Put on one zero, their energies agreed within 0.13 meV per atom in nine of ten, but about one magnetic run in fifty ended in another state."}, "notes": ["The moments are spins alone, and a site's is that within a sphere whose radius is about 0.4 of its atom's shortest bond.", "Tm is calculated as trivalent, with its 4f electrons held in the core, so their moment and levels are left out. Its PAW file is pslibrary's, regenerated with an added f projector that was set by agreement with VASP.", "r²SCAN can give a metal moments that are too large, or that the real one lacks, and can choose the wrong order."], "caution": "Some of these results are doubtful; see the notes after them.", "values": {"magnetic_order_without_4f_moments": "ferromagnetic", "kind_of_order_is_decided_in_this_method": true, "net_moment_without_4f_moments_μB_per_formula_unit": 0.51, "magnetisation_without_4f_moments_T": 0.097, "site_moments_without_4f_moments_μB": {"Tm": -0.13, "Ti": 0.71}, "spin_polarisation_at_fermi_level_percent_without_4f_moments": -34, "list_of_orders": [{"order": "parallel spins", "energy_meV_per_magnetic_atom": 0}, {"order": "spins opposed in 1/4 of the Ti–Ti pairs at 2.83 Å and none at 7.59 Å", "energy_meV_per_magnetic_atom": 7.8}, {"order": "spins opposed in none of the Ti–Ti pairs at 2.83 Å and half at 7.59 Å", "energy_meV_per_magnetic_atom": 11.1}, {"order": "spins opposed in half of the Ti–Ti pairs at 2.83 Å and none at 7.59 Å", "energy_meV_per_magnetic_atom": 22}]}, "structure": {"origin_choice": 2, "cell": {"a": 4.004, "c": 7.586}, "sites": [["Tm", "2c", 0.25, 0.25, 0.3469], ["Ti", "2a", 0.75, 0.25, 0], ["Ge", "2c", 0.25, 0.25, 0.7515]], "relaxed_in": "r²SCAN", "starting_structure": "a calculated one from the Materials Project"}, "measured": ["The measured magnetic order of its Tm atoms is antiferromagnetic, by magnetic susceptibility, at low temperature (Welter et al., Journal of Alloys and Compounds, 1999). The calculation holds the 4f electrons of Tm in the core, and so leaves out their moments.", "A real order can be non-collinear, or repeat over a longer distance than any of the few arrangements that are calculated."], "ground_state": {"method": "r²SCAN", "program": "our DFT code", "energy_above_hull_meV_per_atom": 0}, "notes_on_the_results": {"notes": ["By their coarse meshes of k-points, the list's energies can be several meV off.", "The polarisation is averaged over about 0.1 eV, and is negative since it favours the minority spin.", "Learned potentials relaxed some other structures of this formula and put them higher, and DFT didn't calculate them, so one may still be lower.", "This is the lowest state found from 12 collinear starts. The list's distances and energies, per Ti, are from rougher runs with fewer k-points, on the structure relaxed from parallel spins. With the two compared states relaxed and with the full k-points, the best other state lies 4.6 meV per Ti higher. The best other state turns over less often than the simplest orders do, as with two layers up and two down. Against parallel spins, one of the simplest lies at +21 meV per Ti with the full k-points, and any that had only a rougher run may lie lower. The list leaves out further states, from +22 up."]}}